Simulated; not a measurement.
{"property": "core-level binding energies and their shifts (XPS)", "molecule": "Hacac", "molecule_name": "acetylacetone (enol)", "structure_from": "One conformer of a single free molecule, which r²SCAN+rVV10 in our DFT code relaxed from the learned potential OrbMol's. Some such vapours are largely dimers, and some of these compounds may never have been made.", "series": ["Core levels of the β-diketones, as free molecules, changing the end groups"], "definition": "A binding energy is the energy that takes one electron out of that atom's core shell, with the other electrons relaxed and the nuclei held, as in the main line of an X-ray photoelectron spectrum (XPS). It counts from the vacuum level. A shift is this line less the other, so that a positive one is a higher binding energy. Its initial-state part is the change in the depth of the shell's Kohn–Sham level without a hole, and its final-state part is the rest, which is negative where the hole is better screened. Satellites, multiplets and vibrations are left out.", "method": "Plane-wave PAW DFT in VASP 6.6.1, in r²SCAN, HSE06, RPBE and PBEsol, all on that one structure, with a cutoff of 450 eV, real-space projectors, Gaussian smearing of 0.05 eV and a cube 17 Å wide, with the Coulomb kernel cut off. The PAW files are C, O and H. Each energy is the difference of two self-consistent total energies, with and without the hole (ΔSCF). The hole is spherical and has no spin, and the rest of the core is frozen. The runs have no spin. The electron leaves the molecule. With a hole the bands' fillings are held, with few or no empty bands, so VASP's warnings of too few bands and of their order are expected. The energy is minimised until a step gains under 3 meV, or for at most 40 steps (twice, if those still gain over 30), in PBEsol from the ground state's orbitals, and then in each other functional from the last one's. That aims at the state which grows out of the ground state, though where the hole pulls an empty level down, electrons can drift into it. Charges are Bader's, from critic2, and count the hole's own. They're only a rough guide to a shift, since a hole makes its atom's basin swell, and the border between two atoms of one element moves easily.", "scale": "The calculation gives only differences, so each functional is made to match one measured line of each element, which no shift depends on: C 1s at 290.84 eV in CH4 gas (as given by Wang and Chong, 2025); O 1s at 539.9 eV in H2O gas (as given by Ozaki et al., 2016).", "known_errors": "Our lab check was on free molecules. r²SCAN missed 90 measured shifts between two gases or two atoms of one by 0.14 eV on average, or 7% of their mean size (HSE06 by 0.16 eV, RPBE by 0.21 eV and PBEsol by 0.17 eV), and by 0.8 at most, and had the right sign in 86 of the 86 of 0.2 eV or more. That met our own marks. On the molecules by which we chose the PAW files, r²SCAN's shifts differed on average from those of all-electron PySCF, whose whole core relaxes, by 0.05 eV for C (1%; 10 molecules; 0.03 eV in the final-state part alone) and 0.03 eV for O (2%; 8 molecules; 0.05 eV in the final-state part alone). A line also depends on its structure: bonds 0.02 Å shorter moved one molecule's Hf 4f by 0.22 eV.", "lines": [{"line": "C 1s", "atom": "C1", "which_is": "C bonded to 3 H and C", "atoms_like_it_with_itself": 1, "bond_lengths_ang": {"H": [1.09, 1.09, 1.09], "C": [1.5]}, "binding_energy_eV": {"r²SCAN": 290.88, "HSE06": 290.94, "RPBE": 290.8, "PBEsol": 290.88}, "shifts": [{"from": "free CH4's C bonded to 4 H", "eV": {"r²SCAN": 0.04, "HSE06": 0.1, "RPBE": -0.04, "PBEsol": 0.04}, "initial-state_part_in_r²SCAN_eV": 0.69, "final-state_part_in_r²SCAN_eV": -0.65}], "in_r²SCAN": {"bader_charge_without_and_with_the_hole_e": [0.05, -1.1]}}, {"line": "C 1s", "atom": "C2", "which_is": "C bonded to O and 2 C", "atoms_like_it_with_itself": 1, "bond_lengths_ang": {"O": [1.25], "C": [1.43, 1.5]}, "binding_energy_eV": {"r²SCAN": 292.87, "HSE06": 293.08, "RPBE": 292.62, "PBEsol": 292.84}, "shifts": [{"from": "free CH4's C bonded to 4 H", "eV": {"r²SCAN": 2.02, "HSE06": 2.24, "RPBE": 1.78, "PBEsol": 2.0}, "initial-state_part_in_r²SCAN_eV": 3.05, "final-state_part_in_r²SCAN_eV": -1.03}], "in_r²SCAN": {"bader_charge_without_and_with_the_hole_e": [0.87, -0.29]}}, {"line": "O 1s", "atom": "O3", "which_is": "O bonded to C", "atoms_like_it_with_itself": 1, "bond_lengths_ang": {"C": [1.25]}, "hydrogen_bonds": ["accepted from O, 1.49 Å from the H"], "binding_energy_eV": {"r²SCAN": 537.21, "HSE06": 537.19, "RPBE": 537.13, "PBEsol": 537.33}, "shifts": [{"from": "free H2O's O bonded to 2 H", "eV": {"r²SCAN": -2.69, "HSE06": -2.71, "RPBE": -2.77, "PBEsol": -2.57}, "initial-state_part_in_r²SCAN_eV": -0.41, "final-state_part_in_r²SCAN_eV": -2.28}], "in_r²SCAN": {"bader_charge_without_and_with_the_hole_e": [-1.18, -0.69]}}, {"line": "C 1s", "atom": "C4", "which_is": "C bonded to H and 2 C", "atoms_like_it_with_itself": 1, "bond_lengths_ang": {"H": [1.08], "C": [1.38, 1.43]}, "binding_energy_eV": {"r²SCAN": 290.14, "HSE06": 290.16, "RPBE": 290.05, "PBEsol": 290.24}, "shifts": [{"from": "free CH4's C bonded to 4 H", "eV": {"r²SCAN": -0.7, "HSE06": -0.68, "RPBE": -0.79, "PBEsol": -0.6}, "initial-state_part_in_r²SCAN_eV": 0.5, "final-state_part_in_r²SCAN_eV": -1.2}], "in_r²SCAN": {"bader_charge_without_and_with_the_hole_e": [0.04, -1.29]}}, {"line": "C 1s", "atom": "C5", "which_is": "C bonded to O and 2 C", "atoms_like_it_with_itself": 1, "bond_lengths_ang": {"O": [1.31], "C": [1.38, 1.49]}, "binding_energy_eV": {"r²SCAN": 292.87, "HSE06": 293.01, "RPBE": 292.64, "PBEsol": 292.86}, "shifts": [{"from": "free CH4's C bonded to 4 H", "eV": {"r²SCAN": 2.03, "HSE06": 2.17, "RPBE": 1.8, "PBEsol": 2.02}, "initial-state_part_in_r²SCAN_eV": 3.19, "final-state_part_in_r²SCAN_eV": -1.16}], "in_r²SCAN": {"bader_charge_without_and_with_the_hole_e": [0.53, -0.48]}}, {"line": "C 1s", "atom": "C6", "which_is": "C bonded to 3 H and C", "atoms_like_it_with_itself": 1, "bond_lengths_ang": {"H": [1.09, 1.09, 1.09], "C": [1.49]}, "binding_energy_eV": {"r²SCAN": 291.21, "HSE06": 291.24, "RPBE": 291.12, "PBEsol": 291.2}, "shifts": [{"from": "free CH4's C bonded to 4 H", "eV": {"r²SCAN": 0.37, "HSE06": 0.4, "RPBE": 0.28, "PBEsol": 0.36}, "initial-state_part_in_r²SCAN_eV": 0.96, "final-state_part_in_r²SCAN_eV": -0.59}], "in_r²SCAN": {"bader_charge_without_and_with_the_hole_e": [0.03, -1.14]}}, {"line": "O 1s", "atom": "O7", "which_is": "O bonded to H and C", "atoms_like_it_with_itself": 1, "bond_lengths_ang": {"H": [1.04], "C": [1.31]}, "hydrogen_bonds": ["donated to O, 1.49 Å from the H"], "binding_energy_eV": {"r²SCAN": 538.69, "HSE06": 538.66, "RPBE": 538.57, "PBEsol": 538.72}, "shifts": [{"from": "free H2O's O bonded to 2 H", "eV": {"r²SCAN": -1.21, "HSE06": -1.24, "RPBE": -1.33, "PBEsol": -1.18}, "initial-state_part_in_r²SCAN_eV": 0.65, "final-state_part_in_r²SCAN_eV": -1.86}], "in_r²SCAN": {"bader_charge_without_and_with_the_hole_e": [-1.23, -0.72]}}], "agreement_of_the_functionals": {"shifts_whose_sign_they_agree_on": 6, "shifts_whose_sign_they_disagree_on": 0, "other_shifts_within_0.1_eV_of_zero_in_one_or_more": 1, "their_mean_span": "0.23 eV, or 18% of the shifts' mean size"}, "structure": {"about": "In Å. The atoms with lines are numbered.", "atoms": ["C1 0.00 0.00 0.00", "C2 1.23 0.78 -0.34", "O3 1.11 1.98 -0.68", "C4 2.52 0.16 -0.28", "C5 3.64 0.89 -0.61", "C6 5.02 0.34 -0.59", "O7 3.54 2.14 -0.98", "H -0.54 -0.21 -0.93", "H -0.66 0.61 0.62", "H 0.23 -0.94 0.50", "H 2.61 -0.87 0.03", "H 5.64 0.94 0.09", "H 5.04 -0.70 -0.27", "H 5.46 0.43 -1.58", "H 2.53 2.34 -0.94"]}, "run_times": ["the ground state of a molecule in VASP, in PBEsol and then RPBE and then r²SCAN and then HSE06 (15 atoms): 172 s on 16 vCPUs (Intel Xeon).", "a core hole of a molecule in VASP, in PBEsol and then RPBE and then r²SCAN and then HSE06, 7 runs (15 atoms): 162 to 1,068 s each on 16 vCPUs (AMD EPYC, Intel Xeon)."]}